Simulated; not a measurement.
{"formula": "Sr2Cu2ZnO2S2", "space_group": "I4/mmm", "property": "lattice thermal conductivity", "of": {"temperature_K": 300}, "method": {"name": "the phonons' Boltzmann equation with three-phonon, four-phonon and isotope scattering, and wave-like tunnelling between branches, on forces from r²SCAN", "program": "The DFT code, phono3py 4.13 and FourPhonon 1.3, with our own scripts for the force constants", "known_error": "In our tests near 300 K, some in PBEsol, crystals that were too anharmonic for this method or had imaginary modes came out at 0.3 to 4 times the measured value."}, "notes": ["The crystal is taken as perfectly ordered, and any mixing of its elements on one kind of site, as in a solid solution, would usually lower the conductivity, and greatly if their masses differ widely.", "Wavevectors q are in the reciprocal axes of the conventional cell.", "The remaining notes are on the crystal's structure and ground state.", "r²SCAN puts Cu's and Ag's filled d levels too high, so such a compound's gap is typically 0.6 to 1.1 eV too narrow, and can close."], "caution": "Some of these results are doubtful; see the notes after them.", "structure": {"cell": {"a": 3.99, "c": 17.769}, "sites": [["Sr", "4e", 0, 0, 0.4081], ["Cu", "4d", 0, 0.5, 0.25], ["Zn", "2a", 0, 0, 0], ["O", "4c", 0, 0.5, 0], ["S", "4e", 0, 0, 0.1737]], "relaxed_in": "r²SCAN", "starting_structure": "a calculated one from the Materials Project"}, "values": {"conductivity_W_per_m_K": null}, "ground_state": {"method": "r²SCAN", "program": "dft", "energy_above_hull_meV_per_atom": 76, "magnetic_order": "none"}, "notes_on_the_results": {"notes": ["The conductivity isn't settled, since at 300 K the calculated widths of its phonons are on average 15.9% of their frequencies, counting none as over 100%, and we trust this perturbation theory only up to 8%. Without four-phonon scattering, whose calculated rates are unsure once they are so high, the mean width would be 7.2%. The fitted force constants give no imaginary phonon.", "The solution itself came to 1.49 W/(m K), as a mean over directions. That and the figures below may be far off, and count as no values. In our tests, crystals that were too anharmonic mostly came out at 0.4 to 0.9 times their measured conductivities, but CuI at 4 times. The force constants were fitted to the forces in 86 randomly displaced supercells, with Born charges found by perturbation theory with r²SCAN.", "By direction, the solution came to 1.95 W/(m K) in the plane of a and b, and 0.55 along c.", "The heat capacity is 2.40 MJ/(m³ K). In displacements as large as classical thermal motion's, the cubic forces are 21% of the harmonic ones. The strongest bonds set that figure, which says little of a loosely held atom. Over all the modes, most of which carry little heat, the phonons' widths are on average 15.9% of their frequencies, and would be 7.2% without four-phonon scattering. Four-phonon collisions make 22% of the scattering of those that carry the heat.", "Half of the heat is carried by phonons below 141 cm⁻¹, and nine tenths below 411, in a spectrum that reaches 632. Half is carried by free paths of over 1.8 nm, in modes that hold 6.1% of the heat capacity. Half is carried by phonons that are faster than 2.7 km/s, and half by those that live longer than 0.72 ps. These medians follow whichever modes still carry the heat, so more scattering can raise them. Those figures are of the mean over directions. In the worst one, half of the heat is carried by modes that hold 0.07% of the heat capacity, and the carriers' velocities have a median component that way of 1.7 km/s, and their lifetimes a median of 8.4 ps. In the best, those are 3.3%, 2.0 km/s and 0.61 ps.", "By frequency, in steps of 50 cm⁻¹ from zero, the shares of the heat are 27, 8, 16, 7, 12, 4, 9, 5, 5 and 3%, with 5% above 500. By branch, counted from the lowest at each wavevector, the first 6 carry 13, 11, 6, 0, 0 and 0%, and the other 21 together 70%.", "These are the 8 modes with the largest shares of the heat on this mesh of 1,014 wavevectors, each with its number of equivalent wavevectors, its frequency, speed and lifetime, and their joint share: branch 3 at q = (1/13, 0, 0), ×4, 36 cm⁻¹, 5.1 km/s, 6.5 ps, 3.2%; branch 2 at q = (1/13, 0, 0), ×4, 20 cm⁻¹, 2.9 km/s, 15 ps, 2.5%; branch 1 at q = (1/13, 0, 0), ×4, 18 cm⁻¹, 2.8 km/s, 15 ps, 2.2%; branch 2 at q = (1/13, 0, 1/3), ×8, 26 cm⁻¹, 2.7 km/s, 9.4 ps, 2.2%; branch 1 at q = (1/13, 0, 1/3), ×8, 24 cm⁻¹, 2.3 km/s, 13 ps, 2.1%; branch 3 at q = (0, 0, 1/3), ×2, 28 cm⁻¹, 4.3 km/s, 8.5 ps, 1.4%; branch 1 at q = (1/13, 1/13, 0), ×4, 26 cm⁻¹, 2.7 km/s, 9.7 ps, 1.1%; branch 25 at q = (6/13, 4/13, 1/3), ×16, 314 cm⁻¹, 11 km/s, 0.19 ps, 1.0%. The modes nearest Γ also stand for the longer waves that the mesh misses, so their shares, and those of the lowest frequencies, depend on the mesh. The four-phonon rates are sampled at random, so the lifetime and share of a mode that is scattered mostly that way can be far off.", "It would be 51% higher without four-phonon scattering, the same with one isotope of each element, and 2% lower by relaxation times, which treat every collision as resisting the flow. The rise without four-phonon scattering is more than those collisions' share suggests, partly since it rests on modes with little other scattering, which are sampled coarsely. Tunnelling between modes gives 23% of it, or 0.34 W/(m K), which is left out of the shares of the heat above. Our own correction for the longest sound waves, which phono3py's mesh samples poorly, gives 6% of the conductivity. In grains of 100 nm, whose walls scatter every phonon, it is 1.40 W/(m K), or 94% as much. Of the heat in those grains, tunnelling aside, half is carried below 159 cm⁻¹ and nine tenths below 426, and the lowest three branches carry 25%. With the bulk crystal's tunnelling, the conductivity within such a grain is 1.85 W/(m K) along a, 1.85 along b and 0.50 along c. Tunnelling isn't calculated again for the mean values without four-phonon scattering, with one isotope of each element and in grains, but is held at 0.34 W/(m K).", "By the fitted force constants, the lowest optical mode at Γ is 59 cm⁻¹, moving the atoms mostly perpendicular to c, with 86% of its kinetic energy on Cu and 12% on S; and the lowest mode of the waves that double the cell, at the zone-boundary point q = (0, 0, 1), is 43 cm⁻¹, moving the atoms mostly perpendicular to c, with 41% of its kinetic energy on Sr, 25% on Cu and 17% on Zn.", "At 300 K its phonons are strongly damped. Heat then also shifts their frequencies, which is left out, and can change the value by a third or more.", "A separate calculation of its harmonic spectrum, by frozen waves, found no imaginary mode at its own wavevectors."]}, "run_times": {"this_property": ["Drawing of randomly displaced supercells: 1 s on 4 vCPUs (AMD EPYC).", "r²SCAN single point, 82 runs: from 16 s (27 atoms, 12 k-points) to 47 s (45 atoms, 2×2×2 k-mesh) on 4 vCPUs (AMD EPYC), summing to 42 min.", "r²SCAN single point, 8 runs: from 13 s (27 atoms, 36 k-points) to 30 s (45 atoms, 3×3×3 k-mesh) on 16 vCPUs (AMD EPYC), summing to 2.5 min.", "r²SCAN DFPT permittivity and Born charges with their ground state (9 atoms, 100 k-points, further k-points of its own for the field's response): 36 s on 4 vCPUs (AMD EPYC).", "phono3py and FourPhonon, phonon Boltzmann transport with three-phonon scattering and randomly sampled four-phonon processes, after a fit of force constants to given forces (9 atoms, 1,014 three-phonon q-points): 3.5 min on 16 vCPUs (Intel Xeon).", "Together these used 4.5 vCPU-hours."]}}